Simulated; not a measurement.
{"material": "amorphous SiO₂/largely crystalline HfO₂ with an oxide layer of 75% Tb and 25% Ti", "family": "dipole layers between amorphous silica and largely crystalline hafnia", "design": {"dopant": "Ti", "codopant": "Tb", "share": 75}, "added_cations_1e14_per_cm2": {"Tb": 5.44, "Ti": 1.81}, "method": "Learned potentials made this structure. NEP89 quenched the two films, and PET-MAD relaxed them, and then, with every mass set to 25 u, melted the middle of the stack at 5000 K, held it at 3200 K for 4.5 ps, cooled it to 1400 K in 9 ps and then to 100 K, and relaxed it. r²SCAN in our DFT code at 500 eV (PAW, Γ point, dipole correction) then relaxed it for up to 12 steps, towards 0.12 eV/Å. Atoms tagged 0 stayed where the potentials put them, and those tagged 2 moved as one body. The undoped stacks' and crystalline oxides' values were calculated beforehand in our DFT code, with the same PAW files. A threshold shift is the vacuum step of a blank, which is the same stack with a layer of HfO₂, less this stack's. The learned potential is poor for open 4f shells, so it melted Y in place of Tb, and only the DFT relaxation tells the two apart. There Tb is trivalent, with its 4f electrons held in the core, so their levels are left out of the gap.", "check_against_measurements": "This method missed its check: for six elements, differences between mean shifts were 0.32 V off, where 0.25 was allowed and predicting no change gives 0.44. That supports a large change's direction, and not its size. The other quantities are unchecked. No measured shift was compared for Tb. Measured with Ti alone, in other stacks: about +0.25 V for 1 nm of its oxide (Maeng et al., Applied Physics Letters 96, 082905, 2010).", "limits": "There is no silicon channel, gate metal or fixed charge, and the layer was put at the interface by hand. The potentials have no explicit long-range electrostatics. PET-MAD's energies favour large dipoles more than r²SCAN's do, so it probably exaggerates differences between layers. The slab's free faces can set its gap. The melt's height is fixed by an assumed volume for each oxide, which the added thickness mostly repeats.", "note": "This is one small glass. Its step scatters from glass to glass by 0.6 to 1.2 V, depending on the layer, so only the mean of many is a prediction. A state's shares are as our DFT code divides it among the atoms, and another division would give other shares.", "caution": "Some of these results are doubtful; see the notes after them.", "zero_of_the_shifts": "The blank only adds HfO₂ to HfO₂, which should shift nothing, yet its vacuum step lies 0.26 ± 0.05 V from that of the stack with no layer, for an unknown cause. So the zero of these shifts is unsure by about that much, and those from the blank were mostly more negative than the measured ones. This layer's mean shift is negative from the blank and positive from the stack with no layer, so the calculation doesn't show which way it moves a threshold.", "threshold_shift_of_all_cells_V": {"mean": -0.257, "standard_error": 0.068, "cells": 128, "mean_from_the_stack_with_no_layer": 0.008}, "r2SCAN": {"vacuum_step_hafnia_less_silica_eV": -1.764, "slab_gap_eV": 3.603, "highest_filled_state_shares": {"O": 0.95, "Si": 0.03, "Hf": 0.0, "Tb": 0.02, "Ti": 0.0}, "lowest_empty_state_shares": {"O": 0.22, "Si": 0.01, "Hf": 0.04, "Tb": 0.01, "Ti": 0.73}, "threshold_shift_V": 0.395, "largest_force_left_eV_per_angstrom": 0.057, "dopants": {"Tb": {"effective_coordination_number": 5.21, "oxygen_bond_angstrom": 2.263, "share_of_its_oxygens_on_Si": 0.19, "share_of_its_oxygens_on_Hf": 0.74}, "Ti": {"effective_coordination_number": 4.16, "oxygen_bond_angstrom": 1.845, "share_of_its_oxygens_on_Si": 0.25, "share_of_its_oxygens_on_Hf": 0.38}}, "Si_O_Si_bridges": 44, "oxygens_on_one_Si": 8, "O_O_bonds": 0}, "structure_from_the_learned_potentials": {"cell_angstrom": [10.5, 10.5, 29.0], "elements": "O O Si O O O O Si Si O O Si O O O Si O O Si Si Si O O Si O O O Si O O Si Si O O O O O Si Si O O O Si Si O O Si O O Si O O O O O O O O O Si O Si Si O O O O Si Si O O Si Hf O O O Hf Hf O O O Hf O Hf O Hf Hf O O Hf Hf O O O O Hf O O O O Hf Hf O Hf Hf O O O O O O O O O Hf Hf Hf Hf O O O O O Hf O O Hf O O O O Hf O O O Hf Hf O O O Hf O O O O O O O Tb O O O O Tb Tb Ti O O Tb Tb Ti O O O Tb", "tags": "100010111010110001101101111100110011101101010001000101011110010100001000112212121111212222222122211212122112112211121222122111111112122211221221111111111111111111111", "positions_angstrom": [[9.866, 2.163, 10.956], [0.514, 7.755, 7.918], [7.578, 5.099, 5.957], [5.448, 2.96, 7.311], [9.439, 7.495, 11.577], [6.96, 9.418, 5.74], [2.297, 3.629, 14.726], [7.132, 4.463, 12.348], [2.584, 0.565, 9.329], [1.35, 4.02, 5.373], [0.128, 5.206, 12.288], [0.034, 3.964, 6.357], [1.209, 1.405, 9.399], [1.351, 9.286, 12.965], [3.249, 5.728, 5.603], [6.077, 6.374, 8.211], [7.47, 6.648, 5.383], [9.962, 5.974, 9.685], [10.213, 0.979, 9.96], [3.808, 7.034, 6.367], [7.06, 1.485, 12.062], [6.509, 3.019, 11.942], [5.039, 7.69, 5.538], [8.954, 8.994, 11.153], [2.343, 4.097, 11.084], [8.243, 9.393, 12.551], [7.422, 1.042, 10.547], [5.437, 6.59, 11.25], [6.71, 7.757, 7.644], [0.316, 5.029, 7.548], [6.842, 10.33, 9.6], [2.487, 10.305, 12.451], [4.504, 6.445, 7.741], [2.979, 3.756, 7.444], [7.874, 9.094, 9.912], [2.724, 0.176, 10.89], [8.169, 1.613, 13.24], [4.164, 3.02, 8.268], [8.668, 2.8, 14.208], [8.241, 5.042, 11.342], [4.05, 3.232, 5.12], [2.056, 5.969, 9.184], [5.555, 2.891, 5.705], [9.612, 5.91, 11.248], [9.461, 0.794, 8.551], [3.743, 1.508, 8.676], [9.966, 0.881, 7.021], [5.387, 9.943, 10.271], [0.534, 10.145, 6.709], [2.902, 4.169, 5.853], [2.411, 9.718, 8.448], [6.208, 6.397, 9.824], [6.595, 4.036, 5.193], [6.003, 0.366, 12.627], [0.008, 2.388, 6.745], [3.9, 9.572, 12.74], [5.752, 8.039, 11.94], [5.936, 5.528, 12.388], [3.884, 6.299, 10.954], [0.559, 6.25, 8.559], [9.084, 4.483, 5.791], [5.262, 9.593, 11.874], [1.488, 8.949, 7.363], [4.296, 4.134, 9.458], [8.576, 0.774, 6.211], [6.12, 1.372, 5.53], [6.996, 5.216, 7.492], [7.029, 0.372, 6.466], [3.103, 5.111, 10.127], [2.605, 8.134, 6.477], [6.599, 0.377, 8.09], [6.583, 7.89, 6.019], [2.284, 1.625, 15.265], [7.736, 6.455, 17.47], [6.554, 5.581, 23.872], [1.636, 0.333, 22.066], [7.848, 4.699, 16.372], [2.746, 9.08, 22.348], [0.574, 0.991, 16.358], [9.412, 3.832, 21.867], [8.148, 2.711, 15.737], [1.005, 1.411, 18.287], [1.879, 5.309, 17.555], [2.485, 4.067, 19.03], [4.112, 2.083, 23.836], [5.948, 7.17, 16.747], [0.16, 0.33, 23.453], [4.166, 0.334, 21.872], [9.361, 2.083, 23.827], [2.749, 2.083, 22.357], [7.996, 5.58, 22.344], [9.359, 5.586, 23.823], [6.556, 9.076, 23.872], [5.8, 1.379, 19.699], [1.303, 2.081, 23.88], [5.411, 0.327, 23.457], [4.163, 3.83, 21.873], [2.187, 10.37, 18.475], [9.932, 8.528, 14.968], [6.882, 3.828, 22.065], [4.244, 7.239, 19.719], [5.41, 7.328, 23.45], [8.09, 2.364, 20.269], [5.41, 3.829, 23.458], [7.998, 2.08, 22.35], [6.104, 7.354, 19.025], [4.283, 1.935, 15.572], [1.633, 3.831, 22.066], [7.746, 5.393, 20.277], [3.517, 9.01, 20.138], [9.41, 7.33, 21.861], [6.882, 0.329, 22.062], [5.825, 5.208, 16.134], [3.92, 7.284, 17.707], [3.222, 9.132, 17.064], [0.158, 3.831, 23.455], [7.794, 0.451, 19.515], [2.746, 5.583, 22.35], [1.302, 5.583, 23.874], [9.414, 0.335, 21.865], [1.836, 6.911, 14.493], [4.16, 7.328, 21.866], [6.555, 2.077, 23.876], [3.96, 0.479, 19.647], [7.909, 9.076, 20.21], [4.44, 4.046, 18.456], [0.302, 6.604, 17.416], [9.796, 5.441, 16.066], [1.384, 8.203, 16.762], [2.804, 2.093, 20.068], [2.588, 9.973, 15.328], [0.158, 7.33, 23.447], [9.552, 8.169, 18.081], [1.629, 7.331, 22.055], [4.113, 9.079, 23.822], [7.996, 9.08, 22.342], [9.274, 4.017, 19.688], [4.553, 0.024, 17.803], [6.88, 7.33, 22.055], [1.304, 9.078, 23.872], [8.228, 7.227, 19.326], [9.362, 9.081, 23.818], [4.111, 5.583, 23.828], [9.986, 5.859, 19.132], [7.367, 0.032, 17.678], [9.687, 0.664, 18.732], [7.868, 4.255, 13.828], [2.173, 1.247, 13.203], [6.096, 3.538, 19.775], [7.782, 10.055, 15.2], [0.538, 3.232, 19.229], [5.074, 8.833, 16.002], [2.984, 5.677, 20.19], [9.39, 9.985, 16.8], [5.889, 0.376, 16.07], [1.308, 8.557, 14.681], [7.182, 7.371, 15.038], [10.246, 3.016, 14.021], [0.979, 2.917, 12.055], [3.914, 4.027, 16.238], [8.204, 8.639, 14.245], [2.375, 2.648, 17.32], [7.883, 3.835, 18.162], [10.158, 10.018, 10.725], [0.714, 5.079, 14.389]]}, "structure_after_r2SCAN": {"cell_angstrom": [10.5, 10.5, 29.0], "elements": "O O Si O O O O Si Si O O Si O O O Si O O Si Si Si O O Si O O O Si O O Si Si O O O O O Si Si O O O Si Si O O Si O O Si O O O O O O O O O Si O Si Si O O O O Si Si O O Si Hf O O O Hf Hf O O O Hf O Hf O Hf Hf O O Hf Hf O O O O Hf O O O O Hf Hf O Hf Hf O O O O O O O O O Hf Hf Hf Hf O O O O O Hf O O Hf O O O O Hf O O O Hf Hf O O O Hf O O O O O O O Tb O O O O Tb Tb Ti O O Tb Tb Ti O O O Tb", "tags": "100010111010110001101101111100110011101101010001000101011110010100001000112212121111212222222122211212122112112211121222122111111112122211221221111111111111111111111", "positions_angstrom": [[9.918, 2.071, 10.982], [0.514, 7.755, 7.918], [7.578, 5.099, 5.957], [5.448, 2.96, 7.311], [9.281, 7.534, 11.581], [6.96, 9.418, 5.74], [2.376, 3.913, 14.642], [7.089, 4.573, 12.321], [2.583, 0.576, 9.31], [1.35, 4.02, 5.373], [0.1, 5.323, 12.216], [0.034, 3.964, 6.357], [1.218, 1.422, 9.304], [1.389, 9.519, 13.039], [3.249, 5.728, 5.603], [6.077, 6.374, 8.211], [7.47, 6.648, 5.383], [9.921, 6.051, 9.654], [10.273, 0.946, 9.926], [3.808, 7.034, 6.367], [7.059, 1.622, 12.062], [6.43, 3.13, 11.975], [5.039, 7.69, 5.538], [8.965, 9.069, 11.128], [2.357, 4.155, 11.109], [8.402, 9.625, 12.534], [7.396, 1.192, 10.536], [5.417, 6.694, 11.219], [6.71, 7.757, 7.644], [0.316, 5.029, 7.548], [6.828, 10.447, 9.625], [2.534, 10.494, 12.47], [4.504, 6.445, 7.741], [2.979, 3.756, 7.444], [7.835, 9.203, 9.949], [2.687, 0.255, 10.887], [8.165, 1.838, 13.236], [4.164, 3.02, 8.268], [8.638, 3.028, 14.218], [8.209, 5.039, 11.269], [4.05, 3.232, 5.12], [2.046, 5.971, 9.184], [5.555, 2.891, 5.705], [9.533, 5.975, 11.199], [9.461, 0.794, 8.551], [3.743, 1.508, 8.676], [9.966, 0.881, 7.021], [5.367, 10.097, 10.293], [0.534, 10.145, 6.709], [2.902, 4.169, 5.853], [2.411, 9.718, 8.448], [6.209, 6.433, 9.82], [6.595, 4.036, 5.193], [6.073, 0.45, 12.648], [0.008, 2.388, 6.745], [3.929, 9.731, 12.753], [5.727, 8.148, 11.89], [5.932, 5.671, 12.378], [3.874, 6.361, 10.921], [0.559, 6.25, 8.559], [9.084, 4.483, 5.791], [5.281, 9.712, 11.884], [1.488, 8.949, 7.363], [4.294, 4.144, 9.457], [8.576, 0.774, 6.211], [6.12, 1.372, 5.53], [6.996, 5.216, 7.492], [7.029, 0.372, 6.466], [3.111, 5.137, 10.121], [2.605, 8.134, 6.477], [6.599, 0.377, 8.09], [6.583, 7.89, 6.019], [2.518, 1.956, 15.211], [7.932, 6.832, 17.417], [6.906, 6.051, 23.818], [1.987, 0.803, 22.012], [7.984, 5.073, 16.34], [3.098, 9.55, 22.294], [0.82, 1.387, 16.324], [9.764, 4.302, 21.814], [8.057, 2.956, 15.732], [1.253, 1.848, 18.236], [2.108, 5.712, 17.476], [2.748, 4.519, 18.983], [4.464, 2.553, 23.782], [6.153, 7.592, 16.714], [0.511, 0.8, 23.399], [4.517, 0.804, 21.818], [9.712, 2.553, 23.774], [3.101, 2.553, 22.303], [8.348, 6.05, 22.29], [9.711, 6.056, 23.77], [6.907, 9.546, 23.819], [6.083, 1.832, 19.642], [1.655, 2.551, 23.826], [5.762, 0.797, 23.403], [4.514, 4.3, 21.819], [2.46, 10.831, 18.444], [10.131, 8.744, 15.056], [7.233, 4.298, 22.011], [4.514, 7.708, 19.673], [5.761, 7.798, 23.397], [8.382, 2.816, 20.227], [5.762, 4.299, 23.404], [8.35, 2.55, 22.296], [6.366, 7.827, 18.986], [4.486, 2.357, 15.479], [1.984, 4.301, 22.013], [8.054, 5.847, 20.226], [3.808, 9.484, 20.096], [9.762, 7.8, 21.807], [7.234, 0.799, 22.009], [5.991, 5.634, 16.117], [4.167, 7.738, 17.675], [3.498, 9.589, 17.03], [0.509, 4.301, 23.402], [8.06, 0.896, 19.48], [3.098, 6.053, 22.296], [1.654, 6.053, 23.82], [9.766, 0.805, 21.812], [1.952, 7.139, 14.643], [4.512, 7.798, 21.812], [6.907, 2.547, 23.823], [4.231, 0.954, 19.583], [8.23, 9.519, 20.161], [4.672, 4.466, 18.374], [0.512, 6.98, 17.276], [9.936, 5.736, 16.011], [1.635, 8.633, 16.789], [3.114, 2.574, 20.044], [2.804, 10.309, 15.282], [0.509, 7.8, 23.394], [9.781, 8.55, 17.986], [1.981, 7.801, 22.002], [4.464, 9.549, 23.769], [8.348, 9.55, 22.288], [9.541, 4.451, 19.622], [4.798, 0.533, 17.727], [7.232, 7.8, 22.001], [1.656, 9.548, 23.819], [8.486, 7.666, 19.25], [9.713, 9.551, 23.764], [4.462, 6.053, 23.774], [10.245, 6.279, 19.011], [7.617, 0.402, 17.673], [9.932, 1.112, 18.686], [7.855, 4.465, 13.792], [2.278, 1.466, 13.176], [6.339, 4.001, 19.746], [8.048, 10.377, 15.184], [0.807, 3.671, 19.179], [5.339, 9.293, 15.986], [3.288, 6.126, 20.14], [9.639, 10.388, 16.774], [6.196, 0.873, 16.031], [1.494, 8.828, 14.766], [7.361, 7.694, 14.98], [10.218, 3.253, 14.062], [0.926, 3.022, 12.084], [4.049, 4.454, 16.139], [8.425, 8.934, 14.254], [2.626, 3.056, 17.283], [8.106, 4.236, 18.126], [10.244, 9.945, 10.612], [0.782, 5.332, 14.292]]}, "notes_on_the_results": {"known_limit": "Where our DFT code holds a lanthanide's 4f shell in the core, it uses pslibrary's PAW files with an added f projector. That projector was set by agreement with VASP, so a repeat in VASP isn't wholly independent. "}, "run_times": ["melt and quench of 2 cells with the learned potential PET-MAD, 64 runs (165 atoms): 2,053 to 5,616 s each on 4 vCPUs (AMD EPYC, Intel Xeon).", "r²SCAN relaxation in our DFT code, 128 runs (165 atoms): 130 to 933 s each on 16 vCPUs (AMD EPYC, Intel Xeon).", "HSE06 single point in our DFT code, 4 runs (165 atoms): 661 to 766 s each on 16 vCPUs (AMD EPYC)."]}